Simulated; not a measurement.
{"formula": "InPSe2S2", "space_group": "P1", "property": "lattice thermal conductivity", "of": {"temperature_K": 600}, "method": {"name": "the phonons' Boltzmann equation with three-phonon, four-phonon and isotope scattering, and wave-like tunnelling between branches, on forces from r²SCAN+rVV10", "program": "The DFT code, phono3py 4.13 and FourPhonon 1.3, with our own scripts for the force constants", "known_error": "In our test of r²SCAN near 300 K on 44 crystals that are bonded in three dimensions, it lay typically 13% above single crystals' measured values and 50% above polycrystals', and one in ten was off by a factor of 2."}, "notes": ["Se and S are ordered here on sites with like surroundings, over which a real sample may mix them at random. The conductivity is the ordered model's. Scattering by disorder is left out, so the disordered alloy's may be several times lower, above all where it mixes unlike masses.", "The conductivity is a mean over directions, for the perfect lattice as it is at 0 K, whether or not that survives to this temperature.", "The force constants were fitted to the forces in 296 randomly displaced supercells, with Born charges found by perturbation theory with r²SCAN.", "The strongest bonds set the cubic forces' share, which says little of a loosely held atom.", "The carriers' medians are weighted by the heat that each mode carries, and that of the free path needn't be the product of the other two. These medians follow whichever modes still carry the heat, so more scattering can raise them.", "Branches are counted from the lowest at each wavevector.", "The phonons' mesh has 2,197 wavevectors, and a listed mode's share of the heat is that of all its equivalent wavevectors together. The modes nearest Γ also stand for the longer waves that the mesh misses, so their shares, and those of the lowest frequencies, depend on the mesh. The four-phonon rates are sampled at random, so the lifetime and share of a mode that is scattered mostly that way can be far off.", "Tunnelling between branches is in the conductivity, and is left out of the shares of the heat and of the medians.", "An element's sites are numbered in the order in which the structure lists them.", "Wavevectors q are in the reciprocal axes of the conventional cell.", "The remaining notes are on the crystal's structure and ground state.", "The gap in r²SCAN+rVV10 is typically 20 to 30% too narrow, by our tests."], "structure": {"cell": {"a": 5.8, "b": 5.795, "c": 6.107, "alpha": 117.2, "beta": 117.61, "gamma": 90.2}, "sites": [["In", "1a", 0, 0, 0], ["P", "1a", 0.7652, 0.2468, 0.4999], ["Se", "1a", 0.4376, 0.8716, 0.249], ["Se", "1a", 0.6257, 0.5631, 0.7462], ["S", "1a", 0.1092, 0.1698, 0.7384], ["S", "1a", 0.8394, 0.3673, 0.2664]], "relaxed_in": "r²SCAN+rVV10", "starting_structure": "a calculated one from the Open Quantum Materials Database"}, "values": {"conductivity_W_per_m_K": 1.4, "conductivity_by_axis_W_per_m_K": {"a": 1.2, "b": 1.2, "c": 1.5}, "principal_conductivities_W_per_m_K": [1.2, 1.2, 1.7], "isotopically_pure_conductivity_W_per_m_K": 1.4, "conductivity_in_100_nm_grains_W_per_m_K": 1.0, "conductivity_by_axis_within_one_100_nm_grain_W_per_m_K": {"a": 0.93, "b": 0.92, "c": 1.1}, "frequency_below_which_heat_is_carried_in_100_nm_grains_cm-1": {"50%": 36, "90%": 56}, "percent_of_heat_by_the_lowest_three_branches_in_100_nm_grains": 93, "lattice_thermal_diffusivity_mm2_per_s": 0.89, "isochoric_heat_capacity_MJ_per_m3_K": 1.55, "heat_carriers": {"median_free_path_nm": 21, "median_speed_km_per_s": 1.9, "median_lifetime_ps": 11, "percent_of_heat_capacity_that_carries_half_the_heat": 1.1}, "frequency_below_which_heat_is_carried_cm-1": {"50%": 33, "90%": 53}, "percent_of_heat_by_frequency_cm-1": {"0 to 10": 4, "10 to 20": 21, "20 to 30": 18, "30 to 40": 24, "40 to 50": 19, "50 to 60": 7, "60 to 70": 2, "over 70": 4}, "percent_of_heat_by_branch": {"1": 38, "2": 30, "3": 27, "4": 1, "5": 1, "6": 1, "7 to 18": 3}, "modes_that_carry_the_most_heat": [{"branch": 3, "at": "q = (0, 1/13, 0)", "equivalent_wavevectors": 2, "frequency_cm-1": 19, "speed_km_per_s": 3.6, "lifetime_ps": 38, "percent_of_heat": 1.6}, {"branch": 1, "at": "q = (1/13, 0, 0)", "equivalent_wavevectors": 2, "frequency_cm-1": 8, "speed_km_per_s": 2.0, "lifetime_ps": 99, "percent_of_heat": 1.4}, {"branch": 3, "at": "q = (1/13, 0, 0)", "equivalent_wavevectors": 2, "frequency_cm-1": 18, "speed_km_per_s": 3.4, "lifetime_ps": 34, "percent_of_heat": 1.3}, {"branch": 3, "at": "q = (0, 1/13, −1/13)", "equivalent_wavevectors": 2, "frequency_cm-1": 20, "speed_km_per_s": 3.8, "lifetime_ps": 27, "percent_of_heat": 1.3}, {"branch": 3, "at": "q = (0, 0, 1/13)", "equivalent_wavevectors": 2, "frequency_cm-1": 18, "speed_km_per_s": 3.4, "lifetime_ps": 35, "percent_of_heat": 1.3}, {"branch": 3, "at": "q = (1/13, 0, −1/13)", "equivalent_wavevectors": 2, "frequency_cm-1": 20, "speed_km_per_s": 3.9, "lifetime_ps": 23, "percent_of_heat": 1.1}, {"branch": 2, "at": "q = (0, 1/13, −1/13)", "equivalent_wavevectors": 2, "frequency_cm-1": 10, "speed_km_per_s": 2.1, "lifetime_ps": 74, "percent_of_heat": 1.1}, {"branch": 3, "at": "q = (1/13, 1/13, −1/13)", "equivalent_wavevectors": 2, "frequency_cm-1": 19, "speed_km_per_s": 3.0, "lifetime_ps": 37, "percent_of_heat": 1.0}], "heat_capacity_weighted_anharmonic_linewidth_percent_of_frequency": 3.4, "that_linewidth_without_four_phonon_scattering_percent": 1.9, "cubic_forces_at_classical_thermal_displacements_percent_of_harmonic": 23, "four_phonon_percent_of_heat_carrying_phonons_scattering": 21, "tunnelling_percent_of_conductivity": 5}, "ground_state": {"method": "r²SCAN+rVV10", "program": "dft", "energy_above_hull_meV_per_atom": 26, "magnetic_order": "none"}, "notes_on_the_results": {"notes": ["The direction of the lowest principal value lies 14° from b.", "The conductivity would be 33% higher without four-phonon scattering, and unchanged in the relaxation-time approximation.", "Our own correction for the longest sound waves, which phono3py's mesh samples poorly, gives 10% of the conductivity.", "The grains' walls are taken to scatter every phonon. The conductivity in grains includes 0.07 W/(m K) of tunnelling, which was calculated again with the walls' scattering added to the modes' widths. The values by axis within one grain include tunnelling.", "Tunnelling isn't calculated again for the mean values without four-phonon scattering and with one isotope of each element, but is held at 0.07 W/(m K).", "By the fitted force constants, the lowest optical mode at Γ is 66 cm⁻¹, with 71% of its kinetic energy on Se (38% on Se2 and 34% on Se1), 15% on S and 13% on In; and the lowest mode of the waves that double the cell, at q = (0, 1/2, 1/2), is 33 cm⁻¹, with 46% of its kinetic energy on Se (24% on Se2 and 22% on Se1), 35% on In and 11% on S. Under 40 cm⁻¹ the fit can be off by tens of cm⁻¹, and can hide a weak instability. A mode can be low because its atoms are heavy, so these shares needn't show which atom is held most loosely.", "A separate calculation of its harmonic spectrum, by frozen waves, found no imaginary mode at its own wavevectors."]}, "run_times": {"this_property": ["Drawing of randomly displaced supercells: 1 s on 4 vCPUs (AMD EPYC).", "r²SCAN+rVV10 single point, 104 runs: from 6 s (30 atoms, 2×2×2 k-mesh) to 13 s (30 atoms, 16 k-points) on 16 vCPUs, summing to 16 min.", "r²SCAN+rVV10 single point, 196 runs: from 9 s (18 atoms, 12 k-points) to 24 s (24 atoms, 12 k-points) on 4 vCPUs (AMD EPYC), summing to 51 min.", "r²SCAN DFPT permittivity and Born charges with their ground state (6 atoms, 5×5×5 k-mesh, further k-points of its own for the field's response): 16 s on 16 vCPUs (AMD EPYC).", "phono3py and FourPhonon, phonon Boltzmann transport with three-phonon scattering and randomly sampled four-phonon processes, after a fit of force constants to given forces (6 atoms, 2,197 three-phonon q-points): 11 min on 16 vCPUs (AMD EPYC).", "Together these used 11 vCPU-hours."]}}